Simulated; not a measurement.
{"formula": "Cu2CdGeTe4", "space_group": "I-42m", "property": "core-level shift in X-ray photoemission", "of": {"line": "Cd 3d", "reference": "cadmium, in space group 194"}, "method": {"name": "r²SCAN without spin–orbit coupling, with a core electron taken out of one atom in a supercell of 64 atoms, and the valence electrons relaxed (ΔSCF). Our own script subtracts the reference crystal's result", "program": "VASP 6.6.1, with our DFT code and pydefect 0.10.1 for a charged supercell's images", "known_error": "In our tests on 31 lines of mostly covalent crystals with a gap and no oxygen or halogen, it missed the measured shifts by 0.3 eV on average, usually too high, and by about 0.9 in diamond, AlN and ZnS, while in ionic oxides most shifts were about 1 eV too high."}, "notes": ["The hole leaves the supercell charged. The screening part includes a correction of +0.11 eV for its periodic images, with the electrons' permittivity of 14.5 to 16.5 that our DFT code gives in r²SCAN.", "Counted from the valence band's top, as the known error's measurements of such crystals are too, a shift tells as much of that top as of the atom's charge. Counted from the Fermi level, as most spectra are, the line would lie higher by up to that top's real distance from the conduction band. The top is r²SCAN's, whose error differs between kinds of state, so a small shift between two crystals with unlike tops may be the functional's.", "If the valence band's top is mainly of the p states of Te, spin–orbit coupling would raise it, and the shift with it, by tenths of an eV.", "A positive shift is a higher binding energy than the reference's. The initial-state part is from the level's depth in the ground state, and the screening part is positive where the hole is screened less well than in the reference. Satellites, vibrations and surfaces are left out.", "The level's depth is from the crystal's own cell, and the screening part from two runs of the supercell with the same settings, with the hole and without. There the hole's atom is a species of its own, and the others may have softer PAW files.", "The reference was calculated at its measured structure.", "The remaining notes are on the crystal's structure and ground state.", "r²SCAN+rVV10 puts Cu's and Ag's filled d levels too high, so such a compound's gap is typically 0.6 to 1.1 eV too narrow, and can close.", "With spin–orbit coupling a gap in r²SCAN+rVV10 is usually too narrow, so it needn't be nearer the real one than the gap without."], "caution": "Some of these results are doubtful; see the notes after them.", "structure": {"cell": {"a": 6.151, "c": 11.914}, "sites": [["Cu", "4d", 0, 0.5, 0.25], ["Cd", "2a", 0, 0, 0], ["Ge", "2b", 0, 0, 0.5], ["Te", "8i", 0.2359, 0.2359, 0.3623]], "relaxed_in": "r²SCAN+rVV10", "starting_structure": "a calculated one from the Materials Project"}, "values": {"binding_energy_from_the_valence_band_top_eV": 405.24, "binding_energy_shift_eV": 0.04, "initial_state_part_eV": -0.54, "screening_part_eV": 0.58, "counted_from": "the valence band's top", "reference_counted_from": "the Fermi level"}, "ground_state": {"method": "r²SCAN+rVV10", "program": "our DFT code", "energy_above_hull_meV_per_atom": 13, "magnetic_order": "none"}, "notes_on_the_results": {"notes": ["In r²SCAN, whose gaps are usually too narrow, the hole pulls an empty level down to the valence band, and 0.1 electrons fall into it. That makes the energy less sure than usual. If a real hole does so too, its line has satellites, and this is the energy of its best screened part."]}, "run_times": {"this_property": ["Our DFT code, r²SCAN DFPT permittivity and Born charges with their ground state (8 atoms, 147 k-points, 10×10×10 k-mesh for the density and further k-points of its own for the field's response): 66 s on 16 vCPUs (AMD EPYC).", "pydefect, image-charge correction: 2 s on 4 vCPUs (AMD EPYC).", "Its runs, timed or not, include those on its reference."]}}